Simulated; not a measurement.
{"formula": "CeZnPO", "space_group": "R-3m", "property": "band gap", "method": {"name": "HSE06, without phonons or spin–orbit coupling", "program": "dft", "known_error": "We have no test on such magnets, and in our tests on 44 magnetic insulators of 3d metals HSE06 missed the measured gap by 0.7 eV on average."}, "notes": ["Whether the gap is direct is judged in the zone of the magnetic cell, which is twice as large as the crystal's primitive cell and folds its bands.", "The remaining notes are on the crystal's structure and ground state.", "r²SCAN leaves the 4f electron of trivalent Ce at the Fermi level, which can make an insulator a metal. A partly filled 4f shell has several states in r²SCAN, and a calculation can end in one that is up to 0.1 eV per atom above the lowest.", "r²SCAN can choose the wrong magnetic order, or give one to a crystal that really has none."], "values": {"band_gap_eV": 2.05, "gap_type": "indirect", "least_direct_gap_eV": 2.09}, "structure": {"cell": {"a": 3.99, "c": 31.245}, "sites": [["Ce", "6c", 0, 0, 0.1185], ["Zn", "6c", 0, 0, 0.304], ["P", "6c", 0, 0, 0.3849], ["O", "6c", 0, 0, 0.1949]], "relaxed_in": "r²SCAN", "starting_structure": "a calculated one from the Materials Project"}, "ground_state": {"method": "r²SCAN", "program": "dft", "energy_above_hull_meV_per_atom": 0, "band_gap_eV": 0.54, "magnetic_order": "antiferromagnetic"}, "run_times": {"this_property": ["HSE06 single point with band energies (16 atoms, 49 k-points, bands at 5 k-points, spin-polarised): 7.6 min on 16 vCPUs (AMD EPYC)."]}}